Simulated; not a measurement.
{"reaction": "Mn(triaz)2 → Mn(triaz) + triaz", "what": "Loss of triaz from bis(1,3-diisopropyltriazenido)manganese as a radical, in the gas", "ligands": {"triaz": "1,3-diisopropyltriazenido"}, "about": "Each species is calculated as one uncharged molecule in vacuum, in its lowest form found, whatever its form in a real solid, liquid or vapour. Molecules are chosen to fill series, and some have never been made.", "series": ["Loss of triaz from M(triaz)2 as a radical, in the gas", "Loss of X from MnX2 as a radical, in the gas"], "method": {"program": "The DFT code, in Gaussian basis sets, with all electrons and scalar relativity (X2C).", "structures": "Shapes, conformers and spins were searched with the learned potential OrbMol-v2. The lowest few of each spin were then relaxed in PBE0-D3(BJ), which also gave the harmonic vibrations. That used x2c-TZVPPall on C and H, and the energies' basis on other atoms.", "energies": "Single points on those structures, each with a search for lower electronic states, in x2c-TZVPPall (quadruple zeta from K on) with added diffuse functions, and with no counterpoise correction. Open shells are unrestricted, and so is a singlet where that lowers it. Each species has the spin that is lowest in ωB97M-V, which is the main method. ωB97M(2) is a double hybrid. Its second-order term can fail badly for a partly filled d shell, above all in the first row.", "thermal_terms": "An ideal gas at 1 bar, of rigid rotors with PBE0-D3(BJ)'s unscaled harmonic vibrations. The entropy of modes under about 100 cm⁻¹ is damped by Grimme's formula. Only one conformer counts, so entropies and free energies of floppy molecules are rough. All the methods share these terms, and the spin–orbit shift.", "charges_and_bond_orders": "Intrinsic charges and spin populations come from the DFT code's own form of intrinsic atomic orbitals, and bond orders are Wiberg–Mayer indices in similar orbitals.", "spin_orbit_coupling": "Only degenerate radicals' first-order lowering is counted, from their PBE0 orbitals, or for a free atom from the DFT code's built-in PBE atom."}, "check_against_measurements": "This reaction counts as unchecked, as the check had too few cases like it. On 30 measured transition metals' bond enthalpies (nearly all to F, Cl or methyl, and none of them to Zr or Hf), ωB97M-V is off by a mean of 18 kJ/mol (4.8%), and passes the marks that were set beforehand.", "check_of_the_search": "Of 139 random reactions that were searched again, with 2.5 times the effort and other random starts, 0 of 263 species and 2 of 32 saddles came out over 4 kJ/mol lower. The largest fall in a barrier was 41 kJ/mol (13%). The reaction enthalpies moved by a mean of 0.1 kJ/mol (0.04%). That leaves out 1 whose repeat hadn't ended.", "products_less_reactants": {"enthalpy_at_298_K_kJ_per_mol": {"ωB97M-V": 396.0, "PBE0-D3(BJ)": 368.3, "r²SCAN-D4": 357.6, "ωB97M(2)": 385.8}, "agreement": "The 4 values agree on its sign. They span 38 kJ/mol, or 10% of ωB97M-V's.", "its_parts_kJ_per_mol": {"ωB97M-V electronic energy": 403.6, "spin–orbit shift": 0.0, "PBE0-D3(BJ) zero-point energy": -6.9, "heating to 298 K": -0.7}, "PBE0-D3(BJ)_entropy_at_298_K_J_per_mol_K": 205, "ωB97M-V_Gibbs_energy_at_1_bar_kJ_per_mol": {"298 K": 335, "500 K": 290, "700 K": 245}, "D3(BJ)_dispersion's_part_of_PBE0's_value_kJ_per_mol": 21.0}, "the_broken_bond_in_PBE0-D3(BJ)": {"ligand": "triaz", "binds": "by 2 of its 2 possible donor atoms", "distances_Å": {"Mn–N": [2.1, 2.1]}, "sum_of_those_bonds'_orders": 0.67, "ligand's_intrinsic_charge_e": -0.6, "ligand's_Bader_charge_e": -0.7, "electronic_energy_to_part_the_unrelaxed_fragments_kJ_per_mol": 407, "their_relaxation_afterwards_kJ_per_mol": {"the rest": -1, "the ligand": -30}}, "ceilings_on_the_rate": {"method": "A rough ceiling, as no path was searched: the equilibrium constant, times the rate at which the two products would rejoin if every collision of hard spheres 5 Å across did so, and at most kT/h. A barrier to rejoining, a change of spin or the need to line up makes the real rate lower, perhaps by powers of ten. It's the forward rate alone, in the high-pressure limit, so a small molecule at a reactor's pressure can be far slower, and a surface far faster. The rates aren't checked against measurements, and an error of 10 kJ/mol changes one 8-fold at 300 °C. The methods share their entropies, whose error can be tenfold too, and isn't in the spread.", "200 °C": {"log10_of_the_rate_per_s": {"ωB97M-V": -23.0, "PBE0-D3(BJ)": -19.9, "r²SCAN-D4": -18.8, "ωB97M(2)": -21.9}, "spread_across_methods_in_powers_of_ten": 4.2, "in_ωB97M-V": {"set_by": "the products' parting", "ΔH_kJ_per_mol": 394, "log10_of_the_prefactor_of_exp(−ΔH/RT)_per_s": 20.5}}, "300 °C": {"log10_of_the_rate_per_s": {"ωB97M-V": -15.3, "PBE0-D3(BJ)": -12.8, "r²SCAN-D4": -11.8, "ωB97M(2)": -14.4}, "spread_across_methods_in_powers_of_ten": 3.5, "in_ωB97M-V": {"set_by": "the products' parting", "ΔH_kJ_per_mol": 393, "log10_of_the_prefactor_of_exp(−ΔH/RT)_per_s": 20.5}}, "400 °C": {"log10_of_the_rate_per_s": {"ωB97M-V": -9.9, "PBE0-D3(BJ)": -7.8, "r²SCAN-D4": -6.9, "ωB97M(2)": -9.1}, "spread_across_methods_in_powers_of_ten": 3.0, "in_ωB97M-V": {"set_by": "the products' parting", "ΔH_kJ_per_mol": 391, "log10_of_the_prefactor_of_exp(−ΔH/RT)_per_s": 20.5}}}, "species": [{"species": "Mn(triaz)2", "name": "bis(1,3-diisopropyltriazenido)manganese", "formula": "C12H28MnN6", "spin": "sextet", "⟨S²⟩_in_ωB97M-V": 8.756, "spins_tried": ["doublet", "quartet", "sextet"], "starts_relaxed": {"by the learned potential": 62, "by DFT, until clearly higher": 8}, "in_PBE0-D3(BJ)": {"bonds_to_the_centre": [{"ligand": "triaz", "count": 2, "binds": "by 2 of its 2 possible donor atoms", "distances_Å": {"Mn–N": [2.1, 2.1]}, "sum_of_those_bonds'_orders": 0.67, "ligand's_intrinsic_charge_e": -0.6}], "angles_degrees": {"N–Mn–N": [61, 138, 139]}, "centre's_charge_e": {"intrinsic": 1.2, "Bader": 1.41}, "centre's_intrinsic_spin_population": 4.76, "dipole_moment_D": 0.0, "highest_filled_level_eV": -5.92, "orbital_gap_eV": 5.1, "zero_point_energy_kJ_per_mol": 1070.0, "entropy_at_298_K_J_per_mol_K": 716, "strongest_harmonic_infrared_bands_[cm⁻¹,km/mol]": [[1353, 205], [1402, 640], [1416, 709], [3043, 217], [3120, 266]], "atoms_Å": "Mn 0.000 0.000 0.000; C 2.864 0.634 -2.695; C 1.469 0.179 -3.091; C 0.672 1.313 -3.719; N 0.772 -0.323 -1.926; N 0.359 -1.541 -1.993; N -0.260 -1.873 -0.914; C -0.758 -3.230 -0.857; C -2.263 -3.213 -0.644; C -0.049 -3.993 0.252; H 2.806 1.425 -1.942; H 3.406 1.028 -3.557; H 3.437 -0.193 -2.274; H 1.546 -0.647 -3.806; H 0.541 2.127 -3.001; H -0.317 0.967 -4.024; H 1.185 1.713 -4.595; H -0.532 -3.701 -1.820; H -2.509 -2.700 0.290; H -2.764 -2.689 -1.460; H -2.661 -4.228 -0.587; H 1.027 -4.023 0.075; H -0.418 -5.018 0.320; H -0.221 -3.507 1.217; C -3.584 1.454 0.952; C -2.325 2.303 1.020; C -2.264 3.299 -0.129; N -1.159 1.446 0.988; N -0.358 1.541 1.992; N 0.648 0.750 1.851; C 1.614 0.751 2.928; C 2.984 1.128 2.386; C 1.638 -0.614 3.598; H -4.479 2.080 0.964; H -3.633 0.765 1.796; H -3.596 0.865 0.031; H -2.304 2.847 1.970; H -2.233 2.772 -1.086; H -3.141 3.949 -0.129; H -1.371 3.921 -0.054; H 1.292 1.504 3.655; H 3.299 0.413 1.621; H 3.733 1.124 3.180; H 2.963 2.121 1.935; H 0.658 -0.862 4.008; H 2.370 -0.639 4.409; H 1.909 -1.388 2.874"}}, {"species": "Mn(triaz)", "name": "(1,3-diisopropyltriazenido)manganese", "formula": "C6H14MnN3", "spin": "septet", "⟨S²⟩_in_ωB97M-V": 12.002, "spins_tried": ["singlet", "triplet", "quintet", "septet"], "electronic_energies_of_other_low_spins_over_this_one_kJ_per_mol": {"broken-symmetry quintet (a mixture of spins, with ⟨S²⟩ = 6.83 in ωB97M-V)": {"ωB97M-V": 28.8, "PBE0-D3(BJ)": 60.5, "r²SCAN-D4": 66.2, "ωB97M(2)": 61.6}}, "starts_relaxed": {"by the learned potential": 60, "by DFT, until clearly higher": 8}, "in_PBE0-D3(BJ)": {"bonds_to_the_centre": [{"ligand": "triaz", "count": 1, "binds": "by 2 of its 2 possible donor atoms", "distances_Å": {"Mn–N": [2.136, 2.136]}, "sum_of_those_bonds'_orders": 0.63, "ligand's_intrinsic_charge_e": -0.71}], "angles_degrees": {"N–Mn–N": [60]}, "centre's_charge_e": {"intrinsic": 0.71, "Bader": 0.69}, "centre's_intrinsic_spin_population": 5.69, "dipole_moment_D": 0.77, "highest_filled_level_eV": -4.58, "orbital_gap_eV": 3.15, "zero_point_energy_kJ_per_mol": 534.0, "entropy_at_298_K_J_per_mol_K": 482, "strongest_harmonic_infrared_bands_[cm⁻¹,km/mol]": [[1354, 141], [1400, 423], [1412, 153], [3043, 110], [3122, 120]], "atoms_Å": "Mn 0.000 0.000 0.000; C 2.007 -2.910 -1.942; C 1.963 -2.824 -0.424; C 3.284 -2.328 0.142; N 0.890 -1.942 -0.012; N -0.040 -2.483 0.693; N -0.947 -1.627 1.009; C -2.043 -2.137 1.808; C -3.351 -1.980 1.048; C -2.088 -1.414 3.144; H 2.813 -3.569 -2.271; H 2.181 -1.921 -2.375; H 1.064 -3.293 -2.336; H 1.742 -3.815 -0.012; H 4.106 -2.979 -0.162; H 3.500 -1.320 -0.222; H 3.252 -2.297 1.232; H -1.850 -3.202 1.979; H -3.539 -0.926 0.827; H -4.190 -2.356 1.636; H -3.319 -2.525 0.104; H -2.911 -1.783 3.759; H -1.156 -1.555 3.694; H -2.234 -0.341 2.992"}}, {"species": "triaz", "name": "the neutral radical of the 1,3-diisopropyltriazenido ligand", "formula": "C6H14N3", "smiles": "CC(C)[N]N=NC(C)C", "spin": "doublet", "⟨S²⟩_in_ωB97M-V": 0.764}], "run_times": ["search over shapes, conformers and spins, with the learned potential OrbMol-v2, 3 runs (23 to 47 atoms): 96 to 468 s each on 4 vCPUs (AMD EPYC, Intel Xeon).", "PBE0-D3(BJ) relaxations and vibrations, in the DFT code (47 atoms): 2,377 s on 32 vCPUs (AMD EPYC).", "single points in four functionals, with PBE0's charges and bond orders, in the DFT code (47 atoms): 276 s on 32 vCPUs (AMD EPYC).", "PBE0-D3(BJ) relaxations and vibrations, in the DFT code, 2 runs (23 to 24 atoms): 204 to 3,228 s each on 8 vCPUs (AMD EPYC).", "single points in four functionals, with PBE0's charges and bond orders, in the DFT code, 3 runs (23 to 24 atoms): 75 to 612 s each on 8 vCPUs (AMD EPYC).", "PBE0-D3(BJ) single points of the two unrelaxed fragments, in the DFT code (24 atoms): 26 s on 16 vCPUs (AMD EPYC)."]}